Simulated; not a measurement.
{"material": "amorphous Ga₇₀Zn₃₀ oxide", "family": "amorphous oxide semiconductors", "design": {"base": "Ga", "second": "Zn", "second_percent": 30, "third": null, "third_percent": 0, "fourth": null, "fourth_percent": 0}, "nominal_atomic_percent": {"Ga": 29.79, "O": 57.45, "Zn": 12.77}, "method": "One cell of this glass, which learned potentials quenched from the melt and DFT then relaxed. One cell's values scatter about the glass's. Springs kept the hot anions from pairing. So fast a quench leaves more disorder than a real glass has, and the composition may really crystallise or unmix. VASP then calculated the cells in r²SCAN+rVV10 at one k-point, without spin. A cell counts as relaxed if no force is over 0.15 eV/Å. A learned potential proposes how the ions follow a strain or a field, and directions in which it slides are pinned. That can leave one cell's modulus a fifth too high. The moduli are Voigt's averages, an upper bound. Neighbours are counted within 1.32 times the cation's usual distance to its three nearest anions, and their means are over the cations. The mean bond length averages each kind of bond's median. The formation energy is from the elements' crystals and molecules, whose runs had their own cutoff and k-meshes, with no correction. The electrons' responses are plain r²SCAN's. The spectrum is of independent electrons on a finer mesh, with the empty bands raised by HSE06's shift. Tauc's line is fitted where α is 30,000 to 200,000 per cm, and no gap is given where it ends well below the cells' lowest transitions. The index is at 633 nm, from ε∞ in a finite field, with that spectrum's dispersion.", "check_against_measurements": {"summary": "Against measurements on dense films and bulk glasses of oxides and oxynitrides, this method's mean error, and its root-mean-square error in a change, were: density 1% low and 5% (45 cases); Young's modulus 18% low and 21% (29 cases); index 1% high and 3% (34 cases); dielectric constant κ 3% low and 37% (76 cases); Tauc gap 13% low and 23% (31 cases, and 1 with no value). Over amorphous materials of all sorts, they were 1% high and 2% for 50 bond lengths, and 1% high and 13% for 53 coordination numbers. No formation energy or thermal conductivity was compared.", "properties": {"density": {"bar": "met", "least_change_taken_as_resolved": "12%"}, "Young's modulus": {"bar": "missed, with an error in a change of 21% (23% among films), against a bar of 11% and 64% for predicting no change", "least_change_taken_as_resolved": "26%"}, "refractive index": {"bar": "missed, with an error in a change of 4.1% among films, against a bar of 3.5% and 19% for predicting no change", "least_change_taken_as_resolved": "7%"}, "dielectric constant κ": {"bar": "missed, with an error in a change of 37% (45% among films), against a bar of 15% and 90% for predicting no change", "least_change_taken_as_resolved": "57%"}, "mean bond length": {"bar": "missed, with an error in a change of 2.7% among films, against a bar of 2% and 22% for predicting no change", "least_change_taken_as_resolved": "4%"}, "mean coordination number": {"bar": "missed, with an error in a change of 13% (15% among films), against a bar of 10% and 69% for predicting no change", "least_change_taken_as_resolved": "17%"}}}, "atoms_in_the_cell": {"Ga": 30, "O": 57, "Zn": 12}, "density_g_per_cm3": 5.378, "youngs_modulus_gpa": 120.827, "mean_coordination": 4.476, "mean_bond_length_angstrom": 1.908, "formation_energy_ev_per_atom": -1.903, "bulk_modulus_gpa": 113.815, "shear_modulus_gpa": 45.662, "failures": [], "structure_from_the_learned_potential": {"cubic_cell_side_angstrom": 10.557, "positions_angstrom": {"Ga": [[6.335, 2.114, 0.177], [2.949, 3.411, 5.545], [6.784, 8.505, 7.094], [1.866, 2.599, 9.772], [7.539, 10.264, 4.472], [0.179, 4.358, 4.027], [5.857, 6.262, 9.493], [9.985, 5.489, 9.39], [4.829, 4.64, 1.08], [4.748, 3.517, 8.331], [2.906, 2.747, 2.651], [0.381, 3.752, 7.084], [8.455, 2.45, 5.336], [8.731, 8.334, 9.389], [1.571, 6.585, 5.23], [3.403, 0.284, 4.132], [9.292, 2.472, 10.0], [1.771, 5.197, 0.805], [5.802, 10.054, 2.27], [7.081, 1.362, 7.64], [4.973, 7.966, 4.676], [1.022, 9.993, 9.044], [3.303, 8.056, 9.83], [6.044, 9.493, 9.977], [10.479, 10.455, 3.734], [7.791, 4.793, 7.231], [9.266, 5.468, 1.459], [8.961, 10.103, 1.2], [8.716, 2.447, 2.389], [10.126, 8.987, 6.52]], "O": [[1.499, 0.26, 4.441], [3.778, 2.099, 4.494], [3.081, 7.122, 4.346], [4.251, 9.623, 9.43], [1.224, 5.66, 9.629], [5.658, 6.631, 3.575], [7.173, 5.994, 6.015], [5.536, 0.507, 0.628], [4.337, 9.294, 3.452], [8.731, 8.351, 7.528], [4.031, 6.523, 9.138], [7.682, 9.633, 2.584], [9.194, 4.252, 0.008], [9.745, 3.963, 2.557], [5.289, 1.86, 7.854], [6.068, 0.68, 3.719], [1.961, 3.87, 3.907], [7.412, 3.488, 4.196], [7.092, 2.743, 1.689], [6.662, 7.787, 8.909], [7.865, 9.629, 10.364], [4.289, 4.237, 6.526], [6.66, 8.808, 5.272], [9.416, 9.264, 4.803], [6.189, 4.913, 8.281], [3.077, 0.93, 2.284], [5.538, 8.552, 1.071], [9.187, 1.274, 3.757], [2.973, 3.689, 8.843], [7.869, 3.006, 7.041], [0.028, 6.171, 4.338], [4.539, 3.615, 2.521], [1.672, 5.181, 6.508], [9.018, 6.764, 10.279], [10.303, 9.276, 2.295], [0.191, 2.799, 8.885], [10.331, 9.214, 10.162], [8.268, 6.455, 2.664], [3.39, 10.323, 6.186], [2.012, 8.487, 8.591], [10.036, 3.433, 5.466], [7.899, 0.783, 5.992], [6.434, 10.13, 8.015], [4.748, 7.703, 6.56], [3.408, 5.856, 1.254], [2.605, 8.552, 0.927], [1.77, 2.552, 6.672], [6.226, 5.748, 0.638], [1.926, 3.341, 0.976], [9.589, 5.076, 7.677], [9.492, 1.365, 0.972], [0.232, 10.464, 7.44], [2.055, 0.77, 9.817], [0.446, 6.244, 1.579], [7.664, 1.837, 9.426], [5.091, 3.367, 10.262], [1.116, 8.12, 6.106]], "Zn": [[6.584, 7.211, 1.933], [3.356, 0.045, 0.604], [0.697, 8.098, 0.973], [2.901, 8.528, 6.812], [2.582, 5.501, 8.215], [5.816, 2.563, 3.497], [3.427, 7.47, 2.443], [7.136, 5.429, 4.128], [1.615, 0.712, 6.338], [5.247, 5.83, 6.444], [4.468, 0.132, 7.725], [9.494, 7.659, 3.597]]}}, "structure_relaxed_by_dft": {"cubic_cell_side_angstrom": 10.536, "positions_angstrom": {"Ga": [[6.309, 2.107, 0.179], [2.946, 3.421, 5.535], [6.766, 8.45, 7.064], [1.858, 2.6, 9.757], [7.534, 10.235, 4.452], [0.172, 4.355, 4.009], [5.856, 6.23, 9.496], [9.975, 5.485, 9.367], [4.84, 4.64, 1.105], [4.742, 3.506, 8.315], [2.897, 2.748, 2.645], [0.385, 3.739, 7.069], [8.44, 2.439, 5.326], [8.681, 8.307, 9.37], [1.575, 6.573, 5.209], [3.4, 0.283, 4.127], [9.27, 2.462, 9.974], [1.778, 5.2, 0.818], [5.787, 10.035, 2.255], [7.078, 1.343, 7.626], [4.958, 7.947, 4.665], [1.005, 9.976, 9.033], [3.292, 8.03, 9.816], [6.013, 9.474, 9.937], [10.459, 10.437, 3.717], [7.786, 4.792, 7.217], [9.231, 5.473, 1.443], [8.964, 10.073, 1.171], [8.697, 2.44, 2.372], [10.099, 8.968, 6.505]], "O": [[1.493, 0.288, 4.43], [3.797, 2.098, 4.503], [3.088, 7.106, 4.332], [4.222, 9.601, 9.382], [1.233, 5.665, 9.618], [5.637, 6.617, 3.55], [7.16, 6.017, 6.016], [5.499, 0.499, 0.623], [4.329, 9.271, 3.426], [8.712, 8.315, 7.508], [4.033, 6.502, 9.116], [7.665, 9.596, 2.552], [9.161, 4.241, 10.526], [9.719, 3.959, 2.536], [5.285, 1.847, 7.844], [6.061, 0.673, 3.713], [1.959, 3.874, 3.896], [7.381, 3.493, 4.212], [7.063, 2.733, 1.696], [6.66, 7.754, 8.899], [7.829, 9.621, 10.334], [4.301, 4.224, 6.511], [6.642, 8.784, 5.242], [9.39, 9.252, 4.791], [6.19, 4.889, 8.269], [3.07, 0.932, 2.282], [5.504, 8.517, 1.047], [9.15, 1.263, 3.747], [2.962, 3.682, 8.815], [7.88, 2.999, 7.046], [0.011, 6.167, 4.342], [4.529, 3.627, 2.547], [1.686, 5.169, 6.488], [9.003, 6.753, 10.288], [10.287, 9.236, 2.298], [0.188, 2.794, 8.857], [10.285, 9.205, 10.159], [8.249, 6.453, 2.674], [3.384, 10.292, 6.153], [1.979, 8.454, 8.583], [10.027, 3.415, 5.448], [7.888, 0.768, 5.986], [6.418, 10.088, 7.984], [4.741, 7.696, 6.561], [3.42, 5.869, 1.246], [2.598, 8.555, 0.929], [1.779, 2.543, 6.665], [6.26, 5.725, 0.659], [1.917, 3.339, 0.985], [9.59, 5.094, 7.643], [9.495, 1.358, 0.968], [0.21, 10.457, 7.429], [2.037, 0.769, 9.81], [0.447, 6.237, 1.597], [7.643, 1.812, 9.413], [5.066, 3.37, 10.252], [1.118, 8.111, 6.087]], "Zn": [[6.596, 7.223, 1.929], [3.34, 0.049, 0.6], [0.702, 8.078, 0.968], [2.895, 8.508, 6.82], [2.582, 5.497, 8.195], [5.778, 2.559, 3.545], [3.471, 7.478, 2.424], [7.115, 5.43, 4.124], [1.608, 0.712, 6.33], [5.235, 5.824, 6.455], [4.464, 0.127, 7.682], [9.485, 7.65, 3.584]]}}, "run_times": ["melt and quench on the learned potential PET-MAD-S 1.6 (with VASP's single points, to correct its pressure), 6 runs (99 to 101 atoms): 2,781 to 3,952 s each on 16 vCPUs (AMD EPYC).", "r²SCAN+rVV10 relaxation in VASP, 6 runs (99 to 101 atoms): 659 to 3,993 s each on 16 vCPUs (AMD EPYC).", "r²SCAN response to a field in VASP, 4 runs (101 atoms): 1,549 to 3,115 s each on 16 vCPUs (AMD EPYC, Intel Xeon).", "r²SCAN+rVV10 force constants in VASP, 4 runs (101 atoms): 1,139 to 1,689 s each on 16 vCPUs (AMD EPYC).", "r²SCAN+rVV10 elastic constants in VASP, 6 runs (99 to 101 atoms): 1,439 to 3,404 s each on 16 vCPUs (AMD EPYC).", "HSE06 levels in VASP, 4 runs (101 atoms): 255 to 539 s each on 16 vCPUs (AMD EPYC, Intel Xeon).", "r²SCAN optical spectrum in VASP, 4 runs (101 atoms): 2,201 to 4,779 s each on 16 vCPUs (AMD EPYC)."]}